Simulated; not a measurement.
{"formula": "Au8Al", "space_group": "I4/mmm", "property": "relaxed structure and formation energy", "method": {"name": "r²SCAN", "program": "dft", "known_error": "On alloys and other crystals with few anions or none in our tests, it missed measured formation enthalpies by 0.05 eV per atom and volumes by 1.5% on average. Its competing phases and elements may have used any of our builds. Put on one zero, their energies agreed within 0.13 meV per atom in nine of ten, but about one magnetic run in fifty ended in another state."}, "notes": ["The values with spin–orbit coupling rest on a further run, with no atom moved. All the others leave it out.", "The hull is built from a list of measured and predicted phases of these elements, in the same method. Most of those were relaxed by a learned potential and then loosely by DFT, which in a few left the potential's cell as it was.", "In our tests the cohesive energies of 22 transition metals missed by 0.4 eV per atom on average, and a compound carries its elements' errors in proportion.", "The states at the Fermi level are averaged over about 0.1 eV.", "A label such as Au1 counts that element's sites, in the structure's order.", "The formation energy is relative to fcc Au and fcc Al."], "caution": "Some of these results are doubtful; see the notes after them.", "values": {"formation_energy_eV_per_atom": -0.09, "energy_above_hull_meV_per_atom": 28, "cohesive_energy_eV_per_atom": 3.53, "band_gap_eV": 0.0, "states_at_fermi_level_per_eV_per_atom": 0.29, "unenhanced_sommerfeld_coefficient_mJ_per_K2_per_mol_of_atoms": 0.68, "density_g_per_cm3": 17.18, "volume_Å3_per_atom": 17.21, "magnetic_order": "none", "formation_energy_with_spin_orbit_eV_per_atom": -0.096, "band_gap_with_spin_orbit_eV": 0.0, "states_at_fermi_level_with_spin_orbit_per_eV_per_atom": 0.3, "dimensions_of_bonding": 3, "is_polar": false, "nearest_neighbours_Å": {"Au–Au": 2.82, "Au–Al": 2.84}, "neighbours": {"Au1": "10 Au at 2.82 to 2.99 Å and 2 Al at 2.84 Å [cuboctahedron]", "Au2": "11 Au at 2.87 to 3.00 Å and 1 Al at 2.88 Å [cuboctahedron]", "Al": "12 Au (8 at 2.84 and 4 at 2.88 Å) [cuboctahedron]"}, "lowest_mixture_of_other_formulas": [{"formula": "Au4Al", "space_group": "P2_13", "share_of_atoms": 0.556, "formation_energy_eV_per_atom": -0.212, "structure_is_from": "the Materials Project"}, {"formula": "Au", "share_of_atoms": 0.444}], "energy_above_that_mixture_meV_per_atom": 28}, "structure": {"cell": {"a": 8.749, "c": 4.047}, "sites": [["Au", "8h", 0.3389, 0.3389, 0], ["Au", "8i", 0.3288, 0, 0], ["Al", "2a", 0, 0, 0]], "relaxed_in": "r²SCAN", "before_relaxation": {"source": "a calculated one from the Alexandria database", "space_group": "I4/mmm", "cell": {"a": 9.632, "c": 3.456}, "sites": [["Au", "8h", 0.344, 0.344, 0], ["Au", "8i", 0.3338, 0, 0], ["Al", "2a", 0, 0, 0]]}}, "notes_on_the_results": {"notes": ["DFT reaches this structure both by itself and after a learned potential has taken the relaxation's first steps. No distortion of lower symmetry was looked for, except any that an order of spins or orbitals brings, so the crystal may be unstable against one.", "The crystal's relaxation moved far from the starting structure.", "No other structure of this formula was found to lie lower.", "No lower state came from starting with parallel spins."]}, "run_times": {"relaxation_and_ground_state": ["The learned potential PET-MAD, first guess at the structure, which DFT may not use (9 atoms): 14 s on 4 vCPUs (AMD EPYC).", "r²SCAN single point, 6 runs (9 atoms): from 8 s (192 k-points, light settings) to 18 s (648 k-points) on 4 vCPUs (AMD EPYC), summing to 75 s.", "r²SCAN relaxation, 4 runs (9 atoms): from 12 s (320 k-points, 7 steps) to 15 s (375 k-points, 10 steps) on 16 vCPUs (AMD EPYC), summing to 54 s.", "r²SCAN relaxation (9 atoms, 96 k-points, 5 steps): 13 s on 4 vCPUs (AMD EPYC).", "r²SCAN single point with band energies (9 atoms, 320 k-points, bands at 150 k-points): 9 s on 16 vCPUs (AMD EPYC).", "r²SCAN single point with density of states (9 atoms, 192 k-points, 1,536-point k-mesh for the density of states): 19 s on 4 vCPUs (AMD EPYC).", "r²SCAN+SOC single point with density of states (9 atoms, 192 k-points, 1,536-point k-mesh for the density of states): 22 s on 16 vCPUs (AMD EPYC).", "Together these used 31 vCPU-minutes."]}}